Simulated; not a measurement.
{"formula": "LaIr3Cu2", "space_group": "P6/mmm", "property": "magnetic moments under pressure", "method": {"name": "r²SCAN, from cells of slightly less and more volume with the shape and atoms relaxed, at 0 K", "program": "dft", "known_error": "In our tests of r²SCAN on three strongly magnetic metals, the net moment's fall with pressure was within 12% of the measured one in two of them, but three times too small in YFe₂, and in 29 crystals whose d ln m/d ln V was 1 or more, another meta-GGA found no magnetic order in half, and typically differed by a factor of two in the rest."}, "notes": ["The values leave out spin–orbit coupling."], "caution": "The crystal's structure or ground state is in some doubt; see the notes after the results.", "structure": {"cell": {"a": 5.334, "c": 4.066}, "sites": [["La", "1a", 0, 0, 0], ["Ir", "3g", 0.5, 0, 0.5], ["Cu", "2c", "1/3", "2/3", 0]], "relaxed_in": "r²SCAN", "starting_structure": "a calculated one from the Alexandria database"}, "values": {"log_moment_slope_with_log_volume": 5.71, "hydrostatic_bulk_modulus_GPa": 192}, "ground_state": {"method": "r²SCAN", "program": "dft", "energy_above_hull_meV_per_atom": 17, "magnetic_order": "antiferromagnetic"}, "notes_on_the_results": {"notes": ["With 2% less and more volume (steps of 0.02 in ln V), and the shape and atoms relaxed, in the same magnetic order, the pressure changes by +4.02 and −3.65 GPa, which is a bulk modulus of 192 GPa. Each 1% of volume changes a by 0.31% and c by 0.38%.", "The integral of the spin density's size, which is 0.16 μB per atom, changes by −11.73% when squeezed and by +11.12% when stretched, so d ln m/d ln V is 5.71.", "The remaining notes are on the crystal's structure and ground state.", "Only some starts reach its moments, and DFT often gives such a metal moments that the real one lacks, so this one's may not be real.", "Spin–orbit coupling takes the ground state's largest spin moment from 0.26 to 0.04 μB."]}, "run_times": {"this_property": ["r²SCAN relaxation in a fixed cell, 5 runs (12 atoms, 486 k-points, spin-polarised, 1 step): 18 to 38 s each on 16 vCPUs, summing to 2.4 min."]}}